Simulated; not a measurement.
{"formula": "Ba2CdO2Br2", "space_group": "C2/m", "property": "spin–orbit splittings at the band edges", "method": {"name": "r²SCAN with spin–orbit coupling", "program": "dft", "known_error": "In our tests on 11 semiconductors with no atom heavier than tellurium, r²SCAN's split-off energies were typically 5% under the measured ones (in Carrier and Wei, arXiv:cond-mat/0403409), while its gaps are usually too narrow, and its spin splittings have had only one test against measurement (Sakano et al., arXiv:1205.3005)."}, "notes": ["The bands, and so the gap, were made self-consistent with spin–orbit coupling, with no atom moved.", "The crystal has an inversion, which with time reversal keeps every level twofold, so no band's spins are split.", "Coordinates of k are in the reciprocal axes of the conventional cell.", "The remaining notes are on the crystal's structure and ground state.", "The gap in r²SCAN+rVV10 is typically 20 to 30% too narrow, by our tests."], "values": {"r²SCAN_gap_without_the_coupling_eV": 3.88, "r²SCAN_gap_with_the_coupling_eV": 3.88, "valence_top_at": "near k = (0.75, 0.33, −0.63)", "conduction_bottom_at": "Γ", "valence_spin_splitting_meV": 0, "valence_spin_splitting_coefficient_α_eV_Å": 0, "conduction_spin_splitting_meV": 0, "conduction_spin_splitting_coefficient_α_eV_Å": 0}, "structure": {"cell": {"a": 12.393, "b": 4.224, "c": 8.017, "beta": 121.95}, "sites": [["Ba", "4i", 0.1946, 0, 0.7577], ["Cd", "2a", 0, 0, 0], ["O", "4i", 0.1827, 0, 0.0694], ["Br", "4i", 0.4336, 0, 0.6604]], "relaxed_in": "r²SCAN+rVV10", "starting_structure": "a calculated one, made by putting other elements into a structure from the Materials Project or the Crystallography Open Database and relaxing it with the learned potential PET-OMat"}, "ground_state": {"method": "r²SCAN+rVV10", "program": "dft", "energy_above_hull_meV_per_atom": 0, "magnetic_order": "none"}, "notes_on_the_results": {"notes": ["Without the coupling, neither edge is a threefold level that lies clear of the other bands, so no split-off energy is given."]}, "run_times": {"this_property": ["r²SCAN single point, 2 runs (7 atoms): 4 s (60 k-points) and 12 s (225 k-points) on 4 vCPUs (AMD EPYC).", "r²SCAN single point with band energies, 4 runs (7 atoms, 60 k-points): from 4 s (bands at 15 k-points) to 15 s (bands at 106 k-points) on 4 vCPUs (AMD EPYC), summing to 34 s.", "r²SCAN+SOC single point with band energies (7 atoms, 60 k-points, with a search for the band edges over many further k-points): 11 s on 16 vCPUs (AMD EPYC).", "Together these used 6.3 vCPU-minutes."]}}